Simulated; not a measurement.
{"formula": "FeCoSb4", "space_group": "P2/m", "property": "electric field gradients and quadrupole couplings", "method": {"name": "r²SCAN", "program": "dft", "known_error": "In our tests on 74 crystals, none a known magnet or with a U, 83 quadrupole couplings lay typically 10% from the measured ones, but small ones can be far off, and in four salts with nearly degenerate d orbitals Fe's Mössbauer splittings were mostly 1.6 to 3 times too large."}, "notes": ["The gradients are for atoms at rest. Vzz is the tensor's principal value of largest size. A coupling is the size of eQVzz/h, for the isotope's tabulated quadrupole moment Q (Stone, IAEA, INDC(NDS)-0833, 2021). A site's number counts its element's sites in the structure's order.", "Spin–orbit coupling is left out, which can move the gradients at and beside Sb. In our tests it moved some heavy elements' by next to nothing, and Bi's in Bi₂Se₃ by over half.", "The gradients are those of the magnetic state, whose order, uneven filling of the orbitals or slight distortion can give a site a gradient or an asymmetry that the structure's symmetry forbids. Where it makes a site's atoms differ, the largest is given. An NQR line leaves out the hyperfine field of that order, which would split it.", "The remaining notes are on the crystal's structure and ground state.", "r²SCAN puts the magnetic metals Cr, Fe and Co too low in energy beside many of their compounds, so one that has been made can seem unstable, most of all where that element is among its competing phases.", "r²SCAN can give a metal moments that are too large, or that the real one lacks, and can choose the wrong order."], "caution": "Some of these results are doubtful; see the notes after them.", "values": {"sites": {"Fe": {"Vzz_1e21_V_per_m2": -5.86, "asymmetry": 0.71}, "Co": {"Vzz_1e21_V_per_m2": 8.8, "asymmetry": 0.8, "isotope": "59Co", "quadrupole_coupling_size_MHz": 89.4, "highest_NQR_line_MHz": 17.9}, "Sb1": {"Vzz_1e21_V_per_m2": -23.5, "asymmetry": 0.53, "Vzz_axis": "towards a neighbouring Fe", "isotope": "121Sb", "quadrupole_coupling_size_MHz": 309, "highest_NQR_line_MHz": 88.2}, "Sb2": {"Vzz_1e21_V_per_m2": -20.3, "asymmetry": 0.1, "Vzz_axis": "at 43° to its shortest bond (to Fe)", "isotope": "121Sb", "quadrupole_coupling_size_MHz": 267, "highest_NQR_line_MHz": 79.9}}}, "structure": {"cell": {"a": 5.694, "b": 3.302, "c": 6.492, "beta": 90.18}, "sites": [["Fe", "1a", 0, 0, 0], ["Co", "1h", 0.5, 0.5, 0.5], ["Sb", "2m", 0.1925, 0, 0.3555], ["Sb", "2n", 0.3043, 0.5, 0.8588]], "relaxed_in": "r²SCAN", "starting_structure": "a calculated one from the Materials Project"}, "ground_state": {"method": "r²SCAN", "program": "dft", "energy_above_hull_meV_per_atom": 94, "magnetic_order": "ferrimagnetic", "kind_of_order_is_decided_in_this_method": false}, "notes_on_the_results": {"notes": ["By Löwdin's projections, Sb1's p orbital along the axis of Vzz holds 1.26 electrons, and the two across it 1.05 each on average; Sb2's p orbital along the axis of Vzz holds 1.26 electrons, and the two across it 1.06 each on average. These counts move charge from anions to cations, so they compare only between sites with like neighbours, and to about 0.03 electron. In our tests such counts followed large changes of a gradient, but not always those of about 10%.", "At Fe and Co, a coarser mesh of k-points may change the gradient by up to a quarter, or by 0.04 × 10²¹ V/m² where it is small."]}, "run_times": {"this_property": ["r²SCAN single point with electric field gradients, 2 runs (6 atoms, spin-polarised): 79 s (1,456 k-points) and 2.6 min (3,240 k-points) on 16 vCPUs (AMD EPYC).", "r²SCAN single point (6 atoms, 720 k-points, spin-polarised): 49 s on 16 vCPUs (AMD EPYC).", "Together these used 76 vCPU-minutes."]}}